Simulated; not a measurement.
{"formula": "Lu2Ni2In", "space_group": "Cmmm", "property": "Bader charges", "method": {"name": "r²SCAN, with Bader's analysis of the density", "program": "our DFT code", "known_error": "In our tests on over 100 crystals, our DFT code's and VASP's mean charges of an element differed by 0.01 e in the median, and by about 0.3 e at most, in perchlorates, where our DFT code's match a calculation with all the electrons."}, "notes": ["A Bader charge is not an oxidation state: in a salt it's usually smaller, and in an alloy it also counts how the atoms share the space.", "Our own script averages the atoms' charges, and gives any maximum of the density on a bond between two like atoms of a non-metal or metalloid to those atoms.", "Electrons between the atoms, as in an electride, count as an atom's unless the density has a maximum there."], "values": {"mean_charges_e": {"Lu": 1.51, "Ni": -1.09, "In": -0.84}, "mean_basin_volumes_Å3": {"Lu": 15.4, "Ni": 17.7, "In": 29.0}}, "structure": {"cell": {"a": 3.842, "b": 13.957, "c": 3.55}, "sites": [["Lu", "4i", 0, 0.1394, 0], ["Ni", "4j", 0, 0.3012, 0.5], ["In", "2c", 0.5, 0, 0.5]], "relaxed_in": "r²SCAN", "starting_structure": "a calculated one from the Materials Project"}, "ground_state": {"method": "r²SCAN", "program": "our DFT code", "energy_above_hull_meV_per_atom": 0, "magnetic_order": "none"}, "run_times": {"this_property": ["Our DFT code, r²SCAN single point with Bader charges (5 atoms, 896 k-points): 35 s on 4 vCPUs (AMD EPYC)."]}}